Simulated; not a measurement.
{"formula": "Mg2Zn2In", "space_group": "P4/mbm", "property": "relaxed structure and formation energy", "method": {"name": "r²SCAN", "program": "dft", "known_error": "On alloys and other crystals with few anions or none in our tests, it missed measured formation enthalpies by 0.05 eV per atom and volumes by 1.5% on average. Its competing phases and elements may have used any of our builds. Put on one zero, their energies agreed within 0.13 meV per atom in nine of ten, but about one magnetic run in fifty ended in another state."}, "notes": ["A learned potential took the relaxation's first steps, and DFT finished it. No distortion of lower symmetry was looked for, except any that an order of spins or orbitals brings, so the crystal may be unstable against one.", "The hull is built from a list of measured and predicted phases of these elements, in the same method. Most of those were relaxed by a learned potential and then loosely by DFT, which in a few left the potential's cell as it was.", "The states at the Fermi level are averaged over about 0.1 eV.", "The formation energy is relative to hcp Mg, hcp Zn and tetragonal In.", "Our list of phases has no other structure of this formula, so none was compared."], "values": {"formation_energy_eV_per_atom": -0.075, "energy_above_hull_meV_per_atom": 78, "cohesive_energy_eV_per_atom": 1.83, "band_gap_eV": 0.0, "states_at_fermi_level_per_eV_per_atom": 0.32, "unenhanced_sommerfeld_coefficient_mJ_per_K2_per_mol_of_atoms": 0.76, "density_g_per_cm3": 5.01, "volume_Å3_per_atom": 19.51, "magnetic_order": "none", "dimensions_of_bonding": 3, "is_polar": false, "nearest_neighbours_Å": {"Zn–Zn": 2.46, "Zn–In": 2.71, "Mg–Zn": 2.88}, "neighbours": {"Mg": "6 Zn (2 at 2.88 and 4 at 2.90 Å), 1 Mg at 3.24 Å and 4 In at 3.29 Å", "Zn": "1 Zn at 2.46 Å, 2 In at 2.71 Å and 6 Mg (2 at 2.88 and 4 at 2.90 Å)", "In": "4 Zn at 2.71 Å and 8 Mg at 3.29 Å [distorted cuboctahedron]"}, "lowest_mixture_of_other_formulas": [{"formula": "MgZn2", "space_group": "P6_3/mmc", "share_of_atoms": 0.6, "formation_energy_eV_per_atom": -0.165, "structure_is_from": "the Materials Project"}, {"formula": "MgIn", "space_group": "P4/mmm", "share_of_atoms": 0.4, "formation_energy_eV_per_atom": -0.136, "structure_is_from": "the Materials Project"}], "energy_above_that_mixture_meV_per_atom": 78}, "structure": {"cell": {"a": 6.875, "c": 4.127}, "sites": [["Mg", "4g", 0.1668, 0.6668, 0], ["Zn", "4h", 0.3734, 0.8734, 0.5], ["In", "2b", 0, 0, 0.5]], "relaxed_in": "r²SCAN", "before_relaxation": {"source": "a calculated one from the Alexandria database", "space_group": "P4/mbm", "cell": {"a": 6.995, "c": 4.125}, "sites": [["Mg", "4g", 0.1674, 0.6674, 0], ["Zn", "4h", 0.3727, 0.8727, 0.5], ["In", "2b", 0, 0, 0.5]]}}, "notes_on_the_results": {"notes": ["No lower state came from starting with parallel spins."]}, "run_times": {"relaxation_and_ground_state": ["The learned potential PET-MAD, first guess at the structure, which DFT may not use (10 atoms): 17 s on 4 vCPUs (Intel Xeon).", "r²SCAN single point, 5 runs (10 atoms): from 6 s (48 k-points, spin-polarised) to 20 s (432 k-points) on 4 vCPUs (Intel Xeon), summing to 66 s.", "r²SCAN relaxation (10 atoms, 192 k-points, 6 steps): 49 s on 4 vCPUs (Intel Xeon).", "r²SCAN single point with band energies (10 atoms, 216 k-points, bands at 115 k-points): 14 s on 16 vCPUs (Intel Xeon).", "Together these used 13 vCPU-minutes."]}}